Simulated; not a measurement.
{"formula": "C14H12N6S2", "space_group": "P-1", "property": "orbital make-up of the electronic states", "method": {"name": "r²SCAN+rVV10, with Löwdin's projections of the states", "program": "our DFT code", "known_error": "In our tests on 61 crystals, our DFT code and VASP agreed within 0.05 eV on a centre and 1 point on a share nine times in ten, but another choice of orbitals often changes a share by 10 to 60% of itself, and typically moves a centre by 0.1 eV, or by 0.3 for an early metal's d and 0.7 for a metal's p."}, "notes": ["Our DFT code projects the states on free atoms' orbitals, made orthogonal by Löwdin's method, and our own script averages over energy, so counts and shares are approximate.", "A shell's centre is the mean energy of the middle 80% of its filled states, over all its element's atoms, and its marks are the means around their 10% and 90% points. Its count includes its share of the bonds, so a formally empty shell has one too.", "Energies are from the valence-band top, and states are counted down to −12 eV. A shell may have gaps between its marks, so its centre is a mean and needn't be a level. Weight in a distant band can pull a mark far out, and the centre too.", "The shares of the highest filled and the lowest empty state are means over any states that are degenerate with them. Those within 0.3 eV can differ, since a flatter band nearby can outweigh that state.", "The rest of the states lies in shells that aren't named, such as most elements' outer s, or in no orbital, as between the atoms.", "The remaining notes are on the crystal's structure and ground state.", "In a crystal of molecules, the gap in r²SCAN+rVV10 was typically 35 to 45% narrower than by G₀W₀ in our tests."], "caution": "Some of these results are doubtful; see the notes after them.", "values": {"filled_shells": {"C 2p": {"electrons_per_atom": 2.7, "centre_eV": -5.49, "lower_mark_eV": -9.9, "upper_mark_eV": -1.7}, "H 1s": {"electrons_per_atom": 0.7, "centre_eV": -6.41, "lower_mark_eV": -10.4, "upper_mark_eV": -3.2}, "N 2p": {"electrons_per_atom": 3.4, "centre_eV": -4.54, "lower_mark_eV": -10.0, "upper_mark_eV": -1.0}, "S 3p": {"electrons_per_atom": 3.8, "centre_eV": -3.83, "lower_mark_eV": -7.7, "upper_mark_eV": -1.0}}, "shares_within_0.3_eV_of_the_valence_band_top_percent": {"N 2p": 47, "C 2p": 33, "S 3p": 18, "the rest": 2}, "shares_within_0.3_eV_of_the_conduction_band_bottom_percent": {"C 2p": 64, "N 2p": 26, "S 3p": 5, "the rest": 5}, "shares_of_the_highest_filled_state_percent": {"N 2p": 48, "C 2p": 32, "S 3p": 18, "the rest": 2}, "shares_of_the_lowest_empty_state_percent": {"C 2p": 63, "N 2p": 26, "S 3p": 6, "the rest": 5}}, "structure": {"cell": {"a": 4.571, "b": 11.23, "c": 14.404, "alpha": 74.45, "beta": 83.4, "gamma": 81.28}, "sites": [["C", "2i", 0.023, 0.2226, 0.1899], ["C", "2i", 0.0426, 0.6481, 0.8374], ["C", "2i", 0.1003, 0.8458, 0.8599], ["C", "2i", 0.125, 0.6344, 0.3326], ["C", "2i", 0.2119, 0.1592, 0.2714], ["C", "2i", 0.2048, 0.8032, 0.5823], ["C", "2i", 0.2833, 0.7832, 0.9326], ["C", "2i", 0.2715, 0.2939, 0.8632], ["C", "2i", 0.2762, 0.1679, 0.8697], ["C", "2i", 0.336, 0.7013, 0.263], ["C", "2i", 0.3394, 0.6539, 0.953], ["C", "2i", 0.3488, 0.8288, 0.2498], ["C", "2i", 0.4519, 0.3263, 0.4958], ["C", "2i", 0.468, 0.3603, 0.7958], ["H", "2i", 0.0517, 0.408, 0.1996], ["H", "2i", 0.0589, 0.9468, 0.8401], ["H", "2i", 0.122, 0.5361, 0.3356], ["H", "2i", 0.1243, 0.1133, 0.9218], ["H", "2i", 0.1193, 0.3394, 0.9103], ["H", "2i", 0.1946, 0.8792, 0.2934], ["H", "2i", 0.2683, 0.4701, 0.5568], ["H", "2i", 0.3259, 0.2242, 0.2939], ["H", "2i", 0.387, 0.8336, 0.9718], ["H", "2i", 0.3761, 0.0859, 0.2529], ["H", "2i", 0.4876, 0.6017, 0.0079], ["H", "2i", 0.4707, 0.4586, 0.7896], ["N", "2i", 0.0531, 0.3108, 0.6112], ["N", "2i", 0.1589, 0.6868, 0.6115], ["N", "2i", 0.2204, 0.5868, 0.9067], ["N", "2i", 0.2418, 0.3815, 0.5497], ["N", "2i", 0.3574, 0.6119, 0.5671], ["N", "2i", 0.4632, 0.1067, 0.8144], ["S", "2i", 0.0039, 0.9255, 0.6233], ["S", "2i", 0.4999, 0.1676, 0.5061]], "relaxed_in": "r²SCAN+rVV10", "starting_structure": "a measured one from the Crystallography Open Database"}, "ground_state": {"method": "r²SCAN+rVV10", "program": "our DFT code", "energy_above_hull_meV_per_atom": 275, "magnetic_order": "none"}, "notes_on_the_results": {"notes": ["What a shell has below the lowest energy that is counted, as in the 2s bands of N, O and F, is left out, so its count can be short. That limit may run through a band here, so the marks and centres of H 1s and N 2p may depend on it."]}, "run_times": {"this_property": ["Our DFT code, r²SCAN+rVV10 single point with density of states (68 atoms, 54 k-points, 288-point k-mesh for the density of states): 2.6 min on 16 vCPUs (AMD EPYC)."]}}